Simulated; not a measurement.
{"property": "adsorption energy", "adsorbate": "Hf(NEt2)4", "adsorbate_name": "tetrakis(diethylamido)hafnium", "adsorbate_formula": "C16H40HfN4", "surface": "Ru(0001), with a quarter layer of O in hcp hollows (2×2)", "series": ["Adsorption of compounds of Hf on Ru(0001), with a quarter layer of O in hcp hollows (2×2), changing the ligands", "Adsorption of Hf(NEt2)4 on metals with adsorbed O, changing the metal, with its usual cover of O", "Adsorption of Hf(NEt2)4 on the metals, nitrides and oxides that meet in selective deposition, changing the surface", "Adsorption of Hf(NEt2)4 on Ru(0001), changing how the surface is ended"], "definition": "The energy of the slab with one adsorbate, less those of the relaxed clean slab and the free adsorbate, so that a negative one means binding. It has no zero-point, thermal or spin–orbit term.", "method": "Plane-wave PAW DFT, with a dipole correction and Gaussian smearing of 0.2 eV, extrapolated to none. r²SCAN+rVV10 relaxed the slabs at a cutoff of 570 eV with a shifted 2×2 mesh, and their energies are single points with a shifted 3×3 mesh. rev-vdW-DF2 and vdW-DF2 each relaxed the lowest structure and its references again, with no search of its own (so a looser form may be lower in it) and with the slab scaled to its own lattice, at 510 eV (570 for vdW-DF2). The free adsorbate is in a box, at Γ with 0.01 eV of smearing, relaxed from a conformer that the learned potential OrbMol chose. The DFT code's cutoffs are the middle of a smooth edge, and its single points have its search for lower electronic states. The slab's runs have no spin.", "slab": "The slab was cut from the bulk crystal, with 4 atomic layers. The lowest 2 are held at the bulk's places. Its pattern was then repeated in a wider cell. Its cell has 112 Ru and 7 O, and one adsorbate on one side, which is 0.57 per nm².", "search": "The learned potential PET-MAD with D3 and another learned potential proposed poses from 240 starts and 48 further moves. DFT took a few steps in 10 trials, and went on to relax 3. The search was for the whole molecule, and didn't look for its reactions, whose products may lie much lower. Starts were put in contact, so a barrier may lie between the gas and a structure here.", "known_errors": "This sort of face wasn't checked against measurements. On others r²SCAN+rVV10 mostly bound small adsorbates too strongly, with mean errors of 23% for atoms, radicals and CO on bare metals, 31% for other molecules there and 41% on bare conducting compounds. Against the RPA on its own structures, on Cu, Ru, Mo and TiN, r²SCAN+rVV10 bound molecules more strongly by 0.42 eV on average (44%, in 38 cases), and atoms and radicals by 0.45 eV (12%, in 17). rev-vdW-DF2 did so by 21% and 13%. In 70 random cases, two searches that were at least as thorough as this one differed by over 0.05 eV in five (by up to 1.2 eV, or about 50%), and in a sixth only one of them found a minimum with the molecule whole. So a lower structure is missed in a few per cent or more. In 25 cases, 1.3 to 2 times the area moved the energy by 0.02 eV on average (1%), and 0.19 at most. On ten metallic faces two more held layers moved CO's and O's energies by 0.06 eV on average (2%), and by 0.13 at most.", "adsorption_energy_eV": {"r²SCAN+rVV10": -3.16, "rev-vdW-DF2": -2.59, "vdW-DF2": -1.83}, "agreement": "The 3 functionals agree on the sign. They span 1.33 eV, or 42% of r²SCAN+rVV10's value.", "log10_of_the_desorption_rate_per_s": {"about": "Only an estimate, which takes the binding energy for the barrier. Its prefactor of 1e16 per second is assumed, and could be off by two or three powers of ten. Each 0.1 eV of error in the energy is about another, and r²SCAN+rVV10 mostly binds too strongly, so the true rate is probably higher, and may lie outside the range. A reaction may come first.", "150 °C": {"r²SCAN+rVV10": -22, "range_over_the_functionals": [-22, -6]}, "300 °C": {"r²SCAN+rVV10": -12, "range_over_the_functionals": [-12, 0]}}, "in_r²SCAN+rVV10": {"geometry": {"about": "A bond here is a distance within 0.4 Å of the sum of two covalent radii, or 0.3 Å with H.", "binding": "Its Hf is bonded to 1 O of the surface; 3 of its H are each bonded to 1 Ru of the surface.", "bonds_to_the_surface": {"adsorbate Hf (which had bonds to 4 N) to surface O (which had bonds to 3 Ru)": {"ang": [2.28], "bond_index_ICOBI": [0.35]}, "adsorbate H (which had bonds to 1 C) to surface Ru": {"ang": [1.86, 1.87, 1.9], "bond_index_ICOBI": [0.14, 0.13, 0.12]}}, "height_of_its_lowest_C_over_the_outermost_O_ang": 1.67, "its_most_changed_bonds_free_and_adsorbed_ang": {"C–H": [[1.099, 1.202], [1.101, 1.186], [1.103, 1.187], [1.101, 1.09]], "Hf–N": [[2.036, 2.113], [2.04, 2.095], [2.051, 2.092], [2.041, 2.06]], "C–N": [[1.459, 1.402], [1.456, 1.409], [1.447, 1.408], [1.461, 1.45]]}, "largest_move_in_the_slab_but_for_H_ang": {"O": 0.12}, "shortest_distance_to_its_periodic_images_ang": 5.16}, "parts_of_the_energy_eV": {"straining_the_slab": 0.13, "straining_the_adsorbate": 1.53, "between_its_periodic_images_without_the_slab": -0.02, "joining_the_two_in_those_shapes": -4.8}, "rVV10's_term_within_the_whole_eV": -1.66, "bader_charges_e": {"net_on_the_adsorbate's_atoms": 0.58, "at_its_closest_bonds_before_and_after": {"adsorbate Hf (which had bonds to 4 N)": [2.4, 2.49], "surface O (which had bonds to 3 Ru)": [-0.93, -1.1], "adsorbate H (which had bonds to 1 C)": [-0.03, -0.09], "surface Ru": [-0.01, 0.01]}}, "dipole_of_the_free_adsorbate_debye": 0.57, "work_function_clean_and_covered_eV": [5.29, 4.14], "d_band_centre_of_the_clean_site_from_the_fermi_level_eV": {"Ru": -1.64}, "other_relaxed_structures": [{"binding": "Its Hf is bonded to 1 O of the surface; 3 of its H are each bonded to 1 Ru of the surface.", "closest_bonds": ["adsorbate Hf (which had bonds to 4 N) to surface O (which had bonds to 3 Ru), 2.30 Å", "adsorbate H (which had bonds to 1 C) to surface Ru, 1.88 Å"], "energy_from_the_same_zero_eV": -3.0}, {"binding": "3 of its H are each bonded to 1 Ru of the surface.", "closest_bonds": ["adsorbate H (which had bonds to 1 C) to surface Ru, 1.98 Å", "adsorbate H (which had bonds to 1 C) to surface Ru, 2.01 Å"], "energy_from_the_same_zero_eV": -2.52}], "structure": {"about": "In Å, from the slab's nearest atom, with z along the outward normal.", "cell_ang": [[14.271, 0.0, 0.0], [-7.136, 12.359, 0.0], [0.0, 0.0, 31.0]], "adsorbate": ["Hf -1.04 3.00 3.62", "C -0.12 1.24 7.19", "C -1.23 1.88 6.35", "N -0.85 3.11 5.67", "C -0.36 4.15 6.55", "C -1.36 4.59 7.62", "H 0.79 1.12 6.60", "H 0.12 1.85 8.06", "H -0.44 0.26 7.55", "H -1.54 1.15 5.59", "H -2.11 2.04 6.98", "H 0.57 3.83 7.05", "H -0.10 5.01 5.94", "H -2.31 4.88 7.17", "H -1.57 3.79 8.34", "H -0.97 5.44 8.18", "C 2.49 2.48 4.32", "C 1.75 1.22 3.91", "N 0.38 1.44 3.47", "C -0.22 0.30 2.91", "C -0.06 -1.03 3.62", "H 3.42 2.21 4.82", "H 1.89 3.08 5.00", "H 2.76 3.08 3.45", "H 2.31 0.71 3.11", "H 1.75 0.51 4.76", "H 0.27 0.10 1.84", "H -1.28 0.49 2.68", "H -0.36 -0.93 4.67", "H 0.98 -1.38 3.59", "H -0.68 -1.78 3.14", "C -4.54 0.99 5.05", "C -3.70 1.09 3.78", "N -3.03 2.36 3.54", "C -3.79 3.39 2.95", "C -5.12 3.81 3.56", "H -3.96 1.28 5.92", "H -5.43 1.63 5.01", "H -4.87 -0.04 5.18", "H -4.33 0.85 2.91", "H -2.93 0.31 3.82", "H -4.08 3.05 1.85", "H -3.17 4.28 2.79", "H -4.99 4.01 4.62", "H -5.48 4.71 3.06", "H -5.88 3.03 3.43", "C -2.55 6.28 4.21", "C -1.08 6.32 3.84", "N -0.54 5.02 3.43", "C 0.76 5.08 2.91", "C 1.81 5.91 3.62", "H -3.19 6.20 3.33", "H -2.82 7.21 4.72", "H -2.77 5.46 4.89", "H -0.93 7.04 3.02", "H -0.50 6.71 4.69", "H 0.71 5.57 1.83", "H 1.15 4.07 2.72", "H 2.79 5.75 3.16", "H 1.87 5.62 4.67", "H 1.58 6.98 3.57"], "nearest_atoms_of_the_slab": ["Ru 0.00 0.00 0.00", "Ru 1.01 5.29 0.00", "Ru -4.08 3.52 0.00", "O -1.02 2.95 1.34", "O 0.00 8.24 1.22", "O 3.06 -0.60 1.22", "O -2.05 -2.35 1.22", "O -6.12 1.17 1.22", "O 4.07 4.70 1.23", "O -5.09 6.47 1.23", "Ru -4.50 0.85 0.09", "Ru -1.09 7.00 0.08", "Ru 2.52 0.97 0.09", "Ru -2.09 1.70 0.07", "Ru 0.60 2.63 0.08", "Ru -1.56 4.50 0.08", "Ru 1.62 7.93 0.08", "Ru -6.18 5.23 0.09", "Ru 1.98 -1.84 0.09", "Ru -6.67 2.73 0.08", "Ru -2.58 -0.80 0.08", "Ru -0.42 -2.68 0.09", "Ru 3.54 6.26 0.09", "Ru -3.48 6.16 0.09", "Ru 3.00 3.46 0.09"]}}, "as_the_other_functionals_relaxed_it": {"rev-vdW-DF2": {"lattice_longer_by_percent": 0.5, "bond_from_its_Hf_to_O_ang": 2.31}, "vdW-DF2": {"lattice_longer_by_percent": 3.6, "bond_from_its_Hf_to_O_ang": 2.44}}, "orbital_levels_from_the_vacuum_eV": {"about": "An empty level within 1.2 eV of the vacuum is left out.", "r²SCAN+rVV10": {"free_adsorbate": {"highest_filled": -4.54}}}, "runs_below": "They are those on the slab with its adsorbate, and any that ran out of memory. The references' had like inputs, and are left out with their warnings. The first steps were stopped after six on purpose, which the DFT code can call a failure.", "run_times": ["relaxations with a learned potential, and not DFT (180 atoms): 76 s on one shared H100.", "search for poses with the learned potential PET-MAD-S 1.6.0 and D3 (180 atoms): 2,784 s on 16 vCPUs (AMD EPYC).", "r²SCAN+rVV10 first steps from several poses in the DFT code, 3 runs (180 atoms): 1,313 to 2,766 s each on 16 vCPUs (AMD EPYC).", "r²SCAN+rVV10 relaxation, 3 runs (180 atoms): 1,123 to 2,088 s each on 16 vCPUs (AMD EPYC).", "r²SCAN+rVV10 single point, 3 runs (180 atoms): 639 to 1,095 s each on 32 vCPUs (AMD EPYC).", "rev-vdW-DF2 relaxation (180 atoms): 1,218 s on 16 vCPUs (AMD EPYC).", "rev-vdW-DF2 single point (180 atoms): 228 s on 32 vCPUs (AMD EPYC).", "vdW-DF2 relaxation (180 atoms): 2,493 s on 16 vCPUs (AMD EPYC).", "vdW-DF2 single point (180 atoms): 223 s on 32 vCPUs (Intel Xeon).", "run in the DFT code that needed more memory: 37 s on 8 vCPUs (AMD EPYC)."]}